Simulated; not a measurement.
{"formula": "Li2AuGe", "space_group": "F-43m", "property": "surface energy and work function", "of": {"face": "(1 1 0)", "termination": "Li2AuGe, with Li2AuGe at 2.18 Å beneath it as cut"}, "method": {"name": "r²SCAN on a slab", "program": "dft", "known_error": "In our r²SCAN tests, work functions were 0.2 eV too low on average and up to 0.7 (37 faces of 16 crystals), and five elements' mean surface energies within 21% of measurement; compounds' are untested."}, "notes": ["The surface stress is rough: in our test on one face of a metal, it went from 0.8 to 1.9 N/m with the mesh and the thickness.", "The cut breaks 22.2 Li–Au (2.67 to 3.09 Å), 7.4 Au–Ge (2.67 Å), 7.4 Li–Ge (2.67 Å) and 7.4 Li–Li (2.67 Å) bonds per nm², besides 14.8 Li–Ge (3.09 Å) contacts, for the two new faces together.", "The slab is bare and stoichiometric. A learned potential (PET-OMat) chose its cut and starting positions, from which r²SCAN relaxed it. A reconstruction may have been missed, and no other thickness was tried.", "The values leave out spin–orbit coupling."], "values": {"surface_energy_J_per_m2": 0.82, "work_function_eV": 4.02, "tensile_surface_stress_averaged_over_directions_N_per_m": -0.1, "outer_atoms_move_out_from_slab_middle_A": {"Li": 0.04, "Au": -0.28, "Ge": 0.09}}, "structure": {"cell": {"a": 6.176}, "sites": [["Li", "4a", 0, 0, 0], ["Li", "4c", 0.25, 0.25, 0.25], ["Au", "4b", 0.5, 0.5, 0.5], ["Ge", "4d", 0.75, 0.75, 0.75]], "relaxed_in": "r²SCAN", "starting_structure": "a measured one from the Crystallography Open Database", "slab": {"atoms": 28, "thickness_A": 15.3, "surface_cell": {"a": 4.37, "b": 6.18, "gamma": 90.0}}}, "ground_state": {"method": "r²SCAN", "program": "dft", "energy_above_hull_meV_per_atom": 0, "magnetic_order": "none"}, "run_times": {"this_property": ["The learned potential PET-OMat, first guess at the structure, which DFT may not use (4 atoms): 9 s on 4 vCPUs (AMD EPYC).", "The learned potential PET-OMat, screening and relaxations of candidate slabs, 3 runs (at most 112 atoms): from 21 s (1 face) to 2.0 min (8 faces) on 16 vCPUs, summing to 3.3 min.", "r²SCAN relaxation in a fixed cell, 4 runs (cell with vacuum): from 14 s (16 atoms, 81 k-points, 5 steps) to 37 s (40 atoms, 36 k-points, 4 steps) on 16 vCPUs (AMD EPYC), summing to 1.8 min.", "r²SCAN single point, 5 runs: from 25 s (16 atoms, 169 k-points, cell with vacuum) to 66 s (4 atoms, 3,510 k-points) on 4 vCPUs (AMD EPYC), summing to 3.6 min.", "r²SCAN single point, 3 runs (cell with vacuum): from 25 s (20 atoms, 169 k-points) to 35 s (40 atoms, 81 k-points) on 16 vCPUs (AMD EPYC), summing to 90 s.", "Together these used 2.0 vCPU-hours.", "These runs were for 4 cuts of its faces together."]}}